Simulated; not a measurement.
{"formula": "Rb2CoPdO4", "space_group": "Amm2", "property": "magnetocrystalline anisotropy and orbital moments", "method": {"name": "r²SCAN with spin–orbit coupling, in the projected form, by second variation", "program": "dft", "known_error": "Our tests hardly cover such a crystal, and so don't give its error. r²SCAN has no unique form for spins that can tilt. On 60 random magnets with small cells, in the DFT code but with older PAW data and coarser k-meshes, the spin–orbit part in its multicollinear form, which we trust less, differed from the projected form's by a median of 21%, and had the other sign for 6. In the projected form, second variation came within 10% of self-consistent runs for 56 of the 58 of those that had both."}, "notes": ["These values belong to the calculated collinear order, which may well not be the real one, and another order would have others.", "The anisotropy is for 0 K, and includes the dipolar energy. We haven't tested the orbital moments against measurements.", "An element's sites are numbered as they come in the structure.", "The remaining notes are on the crystal's structure and ground state.", "In our tests on oxides, the gap in r²SCAN with a U missed measured ones by 0.5 eV on average, and was about as often too wide as too narrow.", "r²SCAN+U can choose the wrong magnetic order, or give one to a crystal that really has none."], "caution": "Some of these results are doubtful; see the notes after them.", "structure": {"cell": {"a": 5.689, "b": 4.839, "c": 11.908}, "sites": [["Rb", "2a", 0, 0, 0], ["Rb", "2b", 0.5, 0, 0.3842], ["Co", "2a", 0, 0, 0.6931], ["Pd", "2b", 0.5, 0, 0.6878], ["O", "4c", 0.2208, 0, 0.5861], ["O", "4c", 0.229, 0, 0.7949]], "relaxed_in": "r²SCAN+U (U = 2.3 eV on Co)", "starting_structure": "a calculated one from the Open Quantum Materials Database"}, "values": {"anisotropy_constant_MJ_per_m3": 0.2, "anisotropy_energy_meV_per_magnetic_atom": 0.2, "easy_axis": "c", "hard_axis": "a", "direction_is_clear_of_the_known_error": null, "orbital_moments_μB": {"spins along c": {"Co": 0.077, "O1": 0.001, "O2": 0.001}, "spins along b": {"Co": 0.024, "O1": 0.003, "O2": 0.004}}}, "ground_state": {"method": "r²SCAN+U", "program": "dft", "energy_above_hull_meV_per_atom": 77, "magnetic_order": "antiferromagnetic"}, "notes_on_the_results": {"notes": ["In the calculated order, spins are opposed in all of the Co–Co pairs at 4.84 Å and in all at 5.69 Å. The real crystal's pattern can be another.", "These values may be far off, even in sign, since it is an insulator whose Co has 4 of one spin's d orbitals, and 1 of the other's, over 80% full.", "Spin–orbit coupling is added to the collinear state by second variation. In r²SCAN the spin moments within atomic spheres are Co ±1.90, O1 ±0.17, O2 ±0.19 μB. This calculation leaves out the U, so its moments and gap differ from the ground state's. Without spin–orbit coupling, and on a rough k-mesh, the gap is about 0.8 eV.", "The easiest direction comes out as c. Spins along b cost 0.205 meV per magnetic atom more, and along a, the hardest, 0.295. The barrier between the first two is K = 0.200 MJ/m³. In our tests on insulators semilocal functionals have missed by as much as this K, so which direction is easiest is in some doubt. The order has less symmetry than the crystal, and this is for the domain whose spins are reversed by the shortest step along [0 1 −1] and kept by that along [011].", "In meV per magnetic atom, the energy along b less that along c is made of +0.176 from spin–orbit coupling in second variation and +0.029 from the dipolar fields between the atoms (without a sample's shape). Half the change in each element's spin–orbit energy is Rb +0.009, Co +0.191, Pd +0.015, O −0.023. That splits what two elements cause together equally between them, and would add up to the first part if second order were exact.", "Orbital moments are means over a site's atoms, projected on orthogonalised (Löwdin) atomic orbitals, in second variation, and positive where parallel to the atom's spin.", "The dipolar part is summed over the spin density of the run without spin–orbit coupling. It leaves out each atom's field on itself, taking an atom to be all the points that lie nearest to it. With touching spheres as the atoms, it would be +0.026 meV per magnetic atom, in place of +0.029.", "In its projected form, r²SCAN sees the spin density only along the direction that is being tested, so a tilt of the spins away from that direction has no exchange field.", "The finest k-mesh has 384 points, with a smearing of 0.05 eV. The directions are compared by their free energies at that smearing. The PAW data and the cutoff, of 594 eV, are the defaults of the DFT code."]}, "run_times": {"this_property": ["r²SCAN single point, 2 runs (16 atoms, spin-polarised): 47 s (48 k-points) and 48 s (36 k-points) on 4 vCPUs (Intel Xeon).", "NumPy and SciPy, dipolar sum over the spin density: 15 s on 4 vCPUs (Intel Xeon).", "r²SCAN single point with force-theorem magnetic anisotropy, continued from the converged state (16 atoms, 48 k-points, 384-point k-mesh for the non-self-consistent bands, spin-polarised): 6.7 min on 4 vCPUs (Intel Xeon).", "Together these used 34 vCPU-minutes."]}}